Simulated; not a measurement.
{"formula": "AuSc4N3", "space_group": "P6_3/mmc", "property": "optical response and colour of a metal", "method": {"name": "r²SCAN", "program": "dft", "known_error": "In our tests on 21 metals, its reflectance near 633 nm missed the measured one by 4 percentage points in the median, but by 19 to 28 in copper, TiN and AuAl₂, and in an earlier test by 38 in VN."}, "notes": ["The spectrum is that of independent particles, without local fields or spin–orbit coupling. The free electrons' damping isn't calculated, but taken as 0.1 eV. The transitions between bands are smeared by 0.1 eV, and their lifetimes, which would smooth peaks and dips, are left out.", "A reflectance is a flat surface's at normal incidence, and the colour is that of its mirror reflection in daylight. They and ε are means over polarisations. The film is free-standing and has that mean ε, and the sunlight is AM1.5G. The sphere is far smaller than the wavelength, and a value for a range is a mean over photon energy. The dip is the lowest clear local minimum from 390 to 750 nm, and its place is only rough.", "These are the figures of the magnetic order that is given, and can change much with that order. The plasma energy and colour can be far off if the moments are false.", "The lowest plasmon is taken as the first energy at which ε₁ rises through zero with an ε₂ under 2, or under 5 if that zero is sharp. The strongest peak of energy loss can lie far higher. Over 8 eV ε₁ often grazes zero, so the plasmon can be many eV wide, and another zero could have counted. Its energy hasn't been tested against measurement."], "caution": "The crystal's structure or ground state is in some doubt; see the notes after the results.", "structure": {"cell": {"a": 3.206, "c": 24.328}, "sites": [["Au", "2c", "1/3", "2/3", 0.25], ["Sc", "4e", 0, 0, 0.1564], ["Sc", "4f", "1/3", "2/3", 0.0518], ["N", "2a", 0, 0, 0], ["N", "4f", "1/3", "2/3", 0.6085]], "relaxed_in": "r²SCAN", "starting_structure": "a calculated one from the Open Quantum Materials Database"}, "values": {"unscreened_plasma_energy_of_free_electrons_eV": 3.22, "least_unscreened_plasma_energy_over_polarisations_eV": 1.7, "polarisation_of_plasmon_and_onset": "across c", "lowest_plasmon_eV": 12.72, "interband_onset_eV": null, "reflectance_percent": {"450 nm": 19, "550 nm": 23, "633 nm": 37, "650 nm": 39}, "permittivity_at_633_nm": {"ε1": -0.86, "ε2": 5.8}, "dip_in_reflectance": {"wavelength_nm": 470, "reflectance_percent": 17}, "interband_ε2": {"0.5 eV": 25, "0.75 eV": 23, "1 eV": 23, "1.25 eV": 21, "1.5 eV": 13, "2 eV": 5.3, "3 eV": 5.0, "5 eV": 6.2}, "plasmonic_quality_−ε1/ε2_at_633_nm": 0.15, "colour_CIELAB": {"L*": 57, "a*": 11, "b*": 10, "C*": 15}, "sunlight_absorbed_by_an_opaque_piece_percent": 55, "daylight_through_a_10_nm_film_percent": 63, "width_of_hyperbolic_range_eV": 0.0, "absorption_of_a_small_sphere_in_water_um2_per_um3": {"400 to 700 nm": 20, "700 to 1350 nm": 10}, "mean_interband_ε2_from_800_to_2500_nm": 21}, "ground_state": {"method": "r²SCAN", "program": "dft", "energy_above_hull_meV_per_atom": 83, "magnetic_order": "ferromagnetic", "kind_of_order_is_decided_in_this_method": false}, "notes_on_the_results": {"notes": ["The free electrons' plasma energy is 3.22 eV (3.8 across c and 1.7 along c). The plasmon is given for light polarised across c, where the crystal conducts best. That polarisation's ε₁ first rises through zero at 2.06 eV, but with an ε₂ of 4.7 that is too damped to count as a plasmon. With such a loss a zero counts only if its width is under a fifth of its energy, and this one's width is 0.99 eV. The lowest zero that is sharp, or has little loss, is the plasmon at 12.72 eV.", "Up to 8 eV, the mean ε₂ of the transitions between bands has local peaks of 7.7 at 4.4 eV and 7.9 at 5.5 eV. For light polarised across c, the ε₂ of the transitions between bands is already over 1 at 0.3 eV, the lowest energy that is looked at, so no onset is given. A clear window, in which it stays under 1 just above the plasmon, is looked for only where the plasmon lies under 5 eV.", "Between 0.5 and 5 eV, a small sphere of it in water absorbs with its most prominent peak at 2.00 eV, where its cross-section for each volume is 30 μm² per μm³ and ε is −0.56 + 5.0i. The sphere's plasmon needs ε₁ near −3.5 and a small ε₂.", "From 0.3 eV, the lowest energy that is looked at, to 1.24 eV, ε₁ is negative for one polarisation and positive for another, and that is the widest of several such stretches. But to count as hyperbolic it has to be larger in size than ε₂ in both, and no such range is 0.05 eV wide. Within that stretch it comes nearest at 0.57 eV, where ε is −26 + 32i across c and 18 + 23i along c.", "The remaining notes are on the crystal's structure and ground state.", "The magnetic order is undecided, since a rougher run with opposed spins, which are slight within the atomic spheres, ended near or below parallel spins and wasn't followed up. DFT often gives a metal weak moments that the real one lacks, so this one's may not be real."]}, "run_times": {"this_property": ["r²SCAN single point with independent-particle optics (16 atoms, 450 k-points, 190 bands, k·p interpolation between the k-points, spin-polarised): 68 s on 16 vCPUs (AMD EPYC)."]}}